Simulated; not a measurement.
{"formula": "C17H14CuN5S", "space_group": "P-1", "property": "band gap", "method": {"name": "HSE06, without phonons or spin–orbit coupling, but for the values that name the coupling", "program": "dft", "known_error": "In our tests on 80 compounds of Cu or Ag, HSE06 missed the measured gap by 0.35 eV on average, and was usually too narrow."}, "structure": {"cell": {"a": 7.349, "b": 9.634, "c": 12.337, "alpha": 85.67, "beta": 73.87, "gamma": 69.6}, "sites": [["Cu", "2i", 0.1626, 0.0887, 0.1516], ["C", "2i", 0.0134, 0.5219, 0.7662], ["C", "2i", 0.0517, 0.2352, 0.484], ["C", "2i", 0.0775, 0.8926, 0.3495], ["C", "2i", 0.0783, 0.1163, 0.5563], ["C", "2i", 0.0797, 0.3699, 0.748], ["C", "2i", 0.0829, 0.5741, 0.843], ["C", "2i", 0.1369, 0.6542, 0.4907], ["C", "2i", 0.1415, 0.7042, 0.9546], ["C", "2i", 0.1815, 0.9152, 0.6522], ["C", "2i", 0.2097, 0.2713, 0.8057], ["C", "2i", 0.2158, 0.474, 0.8994], ["C", "2i", 0.2658, 0.782, 0.3256], ["C", "2i", 0.2801, 0.3214, 0.8832], ["C", "2i", 0.2933, 0.6627, 0.3971], ["C", "2i", 0.3927, 0.5126, 0.0372], ["C", "2i", 0.4024, 0.9285, 0.9266], ["C", "2i", 0.4434, 0.9543, 0.4845], ["N", "2i", 0.0078, 0.0199, 0.2914], ["N", "2i", 0.0392, 0.7172, 0.8798], ["N", "2i", 0.242, 0.9911, 0.5596], ["N", "2i", 0.25, 0.5614, 0.97], ["N", "2i", 0.2866, 0.9734, 0.0142], ["H", "2i", 0.0265, 0.3267, 0.6892], ["H", "2i", 0.0928, 0.4023, 0.2752], ["H", "2i", 0.1717, 0.2419, 0.4115], ["H", "2i", 0.1403, 0.7953, 1.0011], ["H", "2i", 0.1634, 0.5593, 0.5448], ["H", "2i", 0.2547, 0.153, 0.7911], ["H", "2i", 0.282, 0.8129, 0.6753], ["H", "2i", 0.3505, 0.5975, 0.1023], ["H", "2i", 0.3765, 0.2442, 0.9297], ["H", "2i", 0.3849, 0.7901, 0.2533], ["H", "2i", 0.3824, 0.4106, 0.0795], ["H", "2i", 0.4385, 0.5741, 0.38], ["H", "2i", 0.4335, 0.9749, 0.3976], ["H", "2i", 0.4774, 0.1639, 0.5094], ["S", "2i", 0.4302, 0.1345, 0.1939]], "relaxed_in": "r²SCAN+rVV10", "starting_structure": "a measured one from the Crystallography Open Database"}, "values": {"band_gap_eV": 2.84, "gap_type": "direct", "valence_top_at": "Γ", "conduction_bottom_at": "Γ", "least_direct_gap_eV": 2.84, "band_gap_with_spin_orbit_eV": 2.83}, "ground_state": {"method": "r²SCAN+rVV10", "program": "dft", "energy_above_hull_meV_per_atom": 193, "band_gap_eV": 1.65, "magnetic_order": "none"}, "notes_on_the_results": {"notes": ["The gap with spin–orbit coupling is HSE06's, less the 0.01 eV that the coupling takes from the gap in r²SCAN on this structure."]}, "run_times": {"this_property": ["HSE06 single point with band energies (76 atoms, 12 k-points, bands at 6 k-points): 46 s on 32 vCPUs (AMD EPYC).", "r²SCAN single point, 2 runs (76 atoms): 9 s (12 k-points) and 27 s (60 k-points) on 16 vCPUs (AMD EPYC).", "r²SCAN single point with band energies, 2 runs (76 atoms, 12 k-points): 11 s (bands at 7 k-points) and 41 s (bands at 94 k-points) on 16 vCPUs (AMD EPYC).", "r²SCAN+SOC single point with band energies (76 atoms, 12 k-points, with a search for the band edges over many further k-points): 41 s on 16 vCPUs (AMD EPYC).", "Together these used 59 vCPU-minutes.", "Of these, the runs added for a study of the band edges with spin–orbit coupling (methods run: r²SCAN, r²SCAN+SOC) used 34 vCPU-minutes.", "A calculation may also rest on runs that weren't added for it."]}}